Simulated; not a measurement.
{"guest": "Ir", "face": "NiSi₂(111)", "about": "Ir in place of Ni, from the face inwards. That bears on whether it gathers at the face of a growing film of NiSi2, or is buried in it. The face was cut from the crystal with a = 5.44 Å, with Si outermost.", "method": "Plane-wave PAW DFT in VASP 6.6.1, with its usual datasets at 450 eV. rev-vdW-DF2 made the structures, from the proposals of the learned potential PET-MAD. RPBE, BEEF-vdW and r²SCAN+rVV10 are single points on those, with all lengths scaled to each one's own lattice. The face is an ideal one, in a small cell with no other defect, and energies are electronic unless they say otherwise. The slab is Ni16Si32, 10.9 Å thick with its lowest 16 atoms held, in a cell of 0.51 nm² by 24.5 Å. Its k-mesh is 3×3 for structures and 5×5 for energies, which are extrapolated from a Gaussian smearing of 0.2 eV, and have a dipole correction. The slab's runs have no spin, and each state was tested for a magnet from one start in rev-vdW-DF2. Against rev-vdW-DF2's, lengths are +0.8% in RPBE, +0.3% in BEEF-vdW, -1.0% in r²SCAN+rVV10. The guest is counted from solid Ir, and the atom that it replaces from ferromagnetic solid Ni, which needn't be in equilibrium with this compound.", "search": "One Ni atom was replaced in each of 2 of its planes. At each site, PET-MAD relaxed 32 starts up to 1.5 Å off the site, and DFT the lowest one or two that stayed within 2.4 Å of it and left the other atoms on theirs. Any structure in which whole planes of the film had slid was set aside, even if lower, since these values are for the unfaulted film. The guest may be lower between the atoms, on top of the face, or where a neighbour has filled the site, none of which is sought here, and nor is any barrier.", "known_errors": ["Our check against measurements, mostly quoted ones, had only lone atoms in pure metals, with no halogen and only two on a lattice site. It added the interstitials' zero-point energies. For the deepest H's energy against the enthalpy of solution in the bulk, in 14 cases (H), rev-vdW-DF2 was off by a mean 0.11 eV (24% of their mean size), and by 21% in the changes between them, which met our mark. The first figure is 42% in RPBE, 52% in BEEF-vdW and 23% in r²SCAN+rVV10. For the face's state against the deepest, beside the enthalpy of segregation, in 15 cases (C, S, Si and H), rev-vdW-DF2 was off by a mean 0.29 eV (23% of their mean size), and by 56% in the changes between them, which missed our mark. The first figure is 25% in RPBE, 25% in BEEF-vdW and 30% in r²SCAN+rVV10. Those on a lattice site were off by 0.70 eV (50%) and 0.75 eV (79%), against measurements that we had marked beforehand as weak.", "In random samples, the differences between a case's states and tops moved by a mean 0.01 eV (1% of their mean size) and at most 0.10 eV, in 174 cases, with two more k-points each way in rev-vdW-DF2. Lone atoms' formation energies then moved by a mean 0.01 eV (1% of their mean size) and at most 0.14 eV, in 171 cases. The Bader charges' grid wasn't tested.", "Our DFT code, a second code with its own datasets, differed on the energies between states and tops by a mean 0.02 eV (1% of their mean size) and at most 0.14 eV, in 122 cases, and in r²SCAN+rVV10 by a mean 0.02 eV (1% of their mean size) and at most 0.15 eV, in 122 cases. It didn't repeat the formation energies.", "On lattice sites, a larger slab moved those differences in rev-vdW-DF2 by a mean 0.11 eV (13% of their mean size) and at most 0.53 eV, in 18 cases, and the formation energies by a mean 0.09 eV (5% of their mean size) and at most 0.59 eV, in 20 cases.", "Between the atoms, a larger slab moved those differences in rev-vdW-DF2 by a mean 0.08 eV (4% of their mean size) and at most 0.37 eV, in 9 cases, and the formation energies by a mean 0.05 eV (4% of their mean size) and at most 0.20 eV, in 9 cases.", "With three times the starts, on the same potential, 1 of 119 states and 1 of 15 tops were new or over 0.05 eV lower."], "sites": [{"site_under_the_outermost_atoms_Å": 0.7, "the_guest_lies": "in the site", "formation_energy_eV": {"rev-vdW-DF2": -0.38, "RPBE": -0.56, "BEEF-vdW": -0.46, "r²SCAN+rVV10": -0.52, "range": "0.18 eV, 38% of their mean size", "signs": "agree"}, "energy_over_that_at_3.8_Å_eV": {"rev-vdW-DF2": 0.18, "RPBE": 0.18, "BEEF-vdW": 0.19, "r²SCAN+rVV10": 0.18, "range": "0.01 eV, 5% of their mean size", "signs": "agree"}, "in_rev-vdW-DF2": {"move_off_the_site_Å": 0.05, "height_over_the_clean_face's_outermost_atoms_Å": -0.67, "nearest_neighbours_Å": {"Si": [2.4, 2.4, 2.4, 2.4, 2.43, 2.43, 2.43]}, "bader_charge_e": -2.04, "largest_move_of_a_film_atom_Å": 0.09, "it_and_its_neighbours_Å": "Ir 0.00 0.00 -0.67; Si 1.98 -1.14 0.05; Si 0.00 2.29 0.05; Si -1.98 -1.14 0.05; Si 0.00 0.00 -3.07; Si 0.00 -2.30 -1.46; Si 1.99 1.15 -1.46; Si -1.99 1.15 -1.46"}}, {"site_under_the_outermost_atoms_Å": 3.8, "the_guest_lies": "in the site", "formation_energy_eV": {"rev-vdW-DF2": -0.56, "RPBE": -0.73, "BEEF-vdW": -0.65, "r²SCAN+rVV10": -0.7, "range": "0.17 eV, 26% of their mean size", "signs": "agree"}, "in_rev-vdW-DF2": {"move_off_the_site_Å": 0.03, "height_over_the_clean_face's_outermost_atoms_Å": -3.78, "nearest_neighbours_Å": {"Si": [2.43, 2.43, 2.43, 2.43, 2.43, 2.43, 2.45, 2.48]}, "bader_charge_e": -2.1, "largest_move_of_a_film_atom_Å": 0.14, "it_and_its_neighbours_Å": "Ir 0.00 0.00 -3.78; Si 1.97 -1.14 -2.94; Si 0.00 2.28 -2.94; Si -1.97 -1.14 -2.94; Si 1.98 1.14 -4.62; Si -1.98 1.14 -4.62; Si 0.00 -2.28 -4.62; Si 0.00 0.00 -6.24; Si 0.00 0.00 -1.30"}}], "run_times": ["rev-vdW-DF2 single points on a crystal at several volumes in VASP, 3 runs (1 to 3 atoms): 356 to 471 s each on 16 vCPUs (AMD EPYC).", "RPBE single points on a crystal at several volumes in VASP, 3 runs (1 to 3 atoms): 35 to 51 s each on 16 vCPUs (AMD EPYC).", "BEEF-vdW single points on a crystal at several volumes in VASP, 3 runs (1 to 3 atoms): 226 to 430 s each on 16 vCPUs (AMD EPYC, Intel Xeon).", "r²SCAN+rVV10 single points on a crystal at several volumes in VASP, 3 runs (1 to 3 atoms): 80 to 172 s each on 16 vCPUs (AMD EPYC).", "a search with the learned potential PET-MAD, 3 runs (48 atoms): 31 to 50 s each on 16 vCPUs (AMD EPYC).", "rev-vdW-DF2 relaxation of a slab in VASP, with the learned potential PET-MAD choosing the steps, 4 runs (48 atoms): 290 to 387 s each on 16 vCPUs (AMD EPYC).", "rev-vdW-DF2 single point on a slab in VASP, with Bader's charges by critic2, 3 runs (48 atoms): 316 to 465 s each on 16 vCPUs (AMD EPYC).", "RPBE, BEEF-vdW and r²SCAN+rVV10 single points on a slab in VASP, 3 runs (48 atoms): 1,618 to 1,916 s each on 16 vCPUs (AMD EPYC).", "rev-vdW-DF2 test for spin in VASP, 3 runs (48 atoms): 600 to 678 s each on 16 vCPUs (AMD EPYC, Intel Xeon)."]}